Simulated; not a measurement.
{"formula": "YC", "space_group": "C2/m", "property": "magnetic moments under pressure", "method": {"name": "r²SCAN+rVV10, from cells of slightly less and more volume with the shape and atoms relaxed, at 0 K", "program": "dft", "known_error": "In our tests of r²SCAN on three strongly magnetic metals, the net moment's fall with pressure was within 12% of the measured one in two of them, but three times too small in YFe₂, and in 29 crystals whose d ln m/d ln V was 1 or more, another meta-GGA found no magnetic order in half, and typically differed by a factor of two in the rest."}, "notes": ["Its molecules, chains or layers are only weakly bound to one another, so the modulus, and any slope per GPa, is rough."], "caution": "The crystal's structure or ground state is in some doubt; see the notes after the results.", "values": {"log_moment_slope_with_log_volume": -6.43, "hydrostatic_bulk_modulus_GPa": 60.4}, "structure": {"cell": {"a": 12.123, "b": 3.529, "c": 8.871, "beta": 131.07}, "sites": [["Y", "4i", 0.0633, 0, 0.367], ["Y", "4i", 0.2999, 0, 0.8879], ["C", "4i", 0.3798, 0, 0.2062], ["C", "4i", 0.4241, 0, 0.4012]], "relaxed_in": "r²SCAN+rVV10", "starting_structure": "a calculated one from the Open Quantum Materials Database"}, "ground_state": {"method": "r²SCAN+rVV10", "program": "dft", "energy_above_hull_meV_per_atom": 107, "magnetic_order": "ferromagnetic", "kind_of_order_is_decided_in_this_method": false}, "notes_on_the_results": {"notes": ["With 2% less and more volume (steps of 0.02 in ln V), and the shape and atoms relaxed, in the same magnetic order, the pressure changes by +1.24 and −1.18 GPa, which is a bulk modulus of 60.4 GPa. Each 1% of volume changes a by 0.73%, b by 0.14% and c by 0.32%, and the angles too.", "The integral of the spin density's size, which is 0.12 μB per atom, changes by +15.12% when squeezed and by −10.61% when stretched, so d ln m/d ln V is −6.43. The net moment changes by +0.043 and −0.036 μB per formula unit.", "The remaining notes are on the crystal's structure and ground state.", "The magnetic order is undecided, since no order with opposed spins was tried. DFT often gives a metal weak moments that the real one lacks, so this one's may not be real."]}, "run_times": {"this_property": ["r²SCAN+rVV10 relaxation in a fixed cell, 9 runs (8 atoms, 648 k-points, spin-polarised): from 21 s (2 steps) to 57 s (5 steps) on 16 vCPUs (AMD EPYC), summing to 5.5 min."]}}